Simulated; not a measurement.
{"material": "amorphous Nb₂O₅", "defect": "Cl in place of O", "method": "These results are calculated by density functional theory, in the hybrid HSE06 unless a key names another functional. The film is modelled by 6 periodic cells, with no surface, which were chosen from 8 for a low energy and a wide gap. First the learned potential PET-MAD-S 1.6 quenched them from the melt at about 60 K/ps, with springs to keep hot anions from pairing. r²SCAN then aged each by keeping whichever of over 100 local disturbances lowered it, and r²SCAN+rVV10 relaxed it to zero stress. Plain r²SCAN then relaxed its atoms once more. Each site is a random O atom of a cell. The film only relaxes about the defect, and isn't melted or annealed with it, so an impurity that was there during growth may be bonded otherwise. Our plane-wave PAW DFT code relaxed each charge at fixed volume and spin, first in r²SCAN (500 eV) from distorted starts and from the neighbouring charges' structures, and then in HSE06 (450 eV) from the best of those, at Γ. Spin–orbit coupling and zero-point motion are left out. Charged cells have Kumagai and Oba's correction, and vertical levels that of Gake et al., both in our own code, with the film's dielectric constants from perturbation theory in r²SCAN, at Γ in one to three of its cells. A carrier that is trapped away from the defect gets a point charge of its own, even in a neutral cell. With a distant carrier the correction is rough, and can be off by more than the error stated below.", "known_error": "In our tests, mostly on vacancies, H and main-group guests in oxides and nitrides, a site's thermodynamic level in HSE06 moved by 0.05 eV in VASP at the same structures (root mean square), by 0.2 in a cell four times as large, and by 0.2 with 60% more starts, which moved a mean of six sites by 0.1. Most hardly moved, and a few by 1 eV or more. Those starts moved HSE06's vertical levels by 0.4 eV, and formation energies in both HSE06 and r²SCAN by 0.2, apart from two sites in Si₃N₄. Where we compared them, HSE06's gaps of such cells lay from about 1.5 eV under measured ones (SiO₂ and AlN) to about 1 over (Nb₂O₅), so whether a level near an edge is in a real film's gap isn't settled.", "check_against_measurements": "In HSE06, eleven vertical levels in amorphous oxides were 0.9 eV from measured absorption, photoemission and detrapping energies (root mean square), which misses our bar of 0.6, though an absorption also has the attraction that these leave out. The error in a change was 1.2 eV, against 2.1 for predicting none. HSE06's thermodynamic levels in two silicate glasses failed against redox potentials in melts: under 80% of pairs were in order, and changes were worse than predicting none. A melt compensates each charge and these cells don't, and the errors follow the defect's charge, by about 1 eV for each unit.", "warnings": ["Some of these results are doubtful; see the notes after them."], "definitions": "A level is the Fermi level at which two relaxed charges are equal in energy, whatever barrier lies between them. A vertical level keeps the atoms of its first charge, and has no attraction between electron and hole. Each method's edges are its own highest filled and lowest empty levels of the same cell with nothing added. They can be tail states, and they and the film's own traps can lie on the miscoordinated atoms that a fast quench leaves. U is the level at which a charge gains an electron less that at which it loses one. It is given only at sites where every carrier is on or beside the defect, so its mean needn't be the difference of the mean levels. A carrier counts as spread if under about half of it lies in a sphere of 15 atoms' volume. So small a cell can't hold a shallow, hydrogen-like state. A state with no unpaired electron is spin-restricted. Each method has its own state of each charge, which is the lowest that it found, except that one with a spread carrier has to be 0.7 eV lower to count, and one with a carrier trapped elsewhere 0.5 eV. Charges that weren't tried can be lower, as the film itself can trap further carriers. A bond is any contact within 0.45 Å of the covalent radii's sum that no third atom bridges at over 80°. But two cations, or two anions, that have two N or O neighbours in common count as bonded only if they share a filled orbital near the gap. Formation energies have the Fermi level at the method's own valence edge, and exchange atoms with Cl₂ molecules and O₂ molecules. They leave out what the glass itself gained, where undoing the defect shows a gain. An atom's spin or share is that in its Voronoi cell. Where a state lists contacts between the film's cations, two that have an N or O neighbour in common appear only if they share a filled orbital near the gap. A real bond can be missing from that list.", "charges_tried": ["+1", "0", "−1"], "site": "5 of 6", "place_angstrom": [9.64, 3.17, 3.31], "bonds_of_the_O_that_was_there_in_r2scan": "Nb at 1.95, Nb at 2.13, Nb at 2.14 Å", "the_host_cells_atoms_by_number_of_bonds_in_r2scan": {"Nb": {"4": 1, "5": 11, "6": 17, "7": 1}, "O": {"1": 2, "2": 53, "3": 20}}, "structure_before_relaxing_made_from_the_r2scan_host": {"lattice_angstrom": [[11.765, 0.346, 0.463], [0.338, 11.772, 0.193], [0.458, 0.195, 11.737]], "positions_angstrom": {"Nb1": [0.79, 10.2, 6.24], "Nb2": [12.47, 1.19, 11.89], "Nb3": [1.49, 6.69, 4.78], "Nb4": [5.29, 5.58, -1.07], "Nb5": [4.36, 4.09, 1.73], "Nb6": [7.55, 4.98, 6.65], "Nb7": [2.2, 2.2, 2.09], "Nb8": [11.24, 4.15, 4.34], "Nb9": [8.35, 6.76, 0.3], "Nb10": [4.8, 3.25, 8.21], "Nb11": [9.08, 1.04, 11.5], "Nb12": [4.01, 11.77, 6.88], "Nb13": [5.08, 6.5, 4.51], "Nb14": [8.34, 4.84, 3.07], "Nb15": [8.82, 11.55, 6.56], "Nb16": [6.08, 11.18, 3.95], "Nb17": [5.52, 1.91, 11.16], "Nb18": [8.27, 1.8, 3.25], "Nb19": [3.33, 7.57, 1.54], "Nb20": [2.2, 5.88, 8.24], "Nb21": [0.61, 7.03, 11.44], "Nb22": [7.99, 2.19, 8.16], "Nb23": [2.38, 4.13, 10.76], "Nb24": [0.87, 10.51, 2.73], "Nb25": [4.65, 8.54, 8.69], "Nb26": [7.08, 8.17, 2.81], "Nb27": [10.36, 7.91, 3.52], "Nb28": [7.58, 8.54, 6.24], "Nb29": [1.49, 10.06, 9.87], "Nb30": [3.66, 10.77, 0.98], "O31": [5.0, 7.68, 2.79], "O32": [10.03, 5.67, 3.71], "O33": [2.4, 11.08, 11.59], "O34": [6.15, 8.44, 7.46], "O35": [8.79, 1.87, 9.79], "O36": [7.27, 10.56, 5.39], "O37": [6.18, 8.22, 4.78], "O38": [1.01, 4.97, 4.19], "O39": [5.41, 7.64, 10.11], "O40": [1.24, 6.86, 9.46], "O41": [8.56, 4.01, 7.96], "O42": [12.62, 10.05, 8.58], "O43": [7.14, 1.39, 11.82], "O44": [10.91, 3.61, 5.91], "O45": [2.01, 7.26, 0.27], "O46": [4.13, 2.13, 1.07], "O47": [5.83, 4.9, 9.09], "O48": [11.71, 11.99, 1.97], "O49": [2.35, 9.48, 2.19], "O50": [8.15, 4.3, 5.12], "O51": [5.01, 11.99, 11.35], "O52": [-0.39, 7.15, 4.54], "O53": [7.17, 3.37, 2.74], "O54": [10.77, 10.81, 6.53], "O55": [2.12, 0.3, 1.94], "O56": [8.61, 5.14, 1.19], "O57": [8.76, 0.69, 4.69], "O58": [9.37, 1.28, 7.24], "O59": [3.56, 5.47, 10.35], "O60": [3.63, 4.52, 7.63], "O61": [12.64, 12.24, 10.32], "O62": [10.8, 1.99, 11.67], "O63": [3.57, 7.28, 7.94], "O64": [3.97, 2.9, 10.03], "O65": [6.37, 3.26, 7.07], "O66": [7.06, 0.58, 7.3], "O67": [2.55, 4.09, 1.18], "O68": [3.44, 6.8, 5.23], "O69": [3.22, 9.37, 9.68], "O70": [2.2, 11.53, 6.79], "O71": [5.84, 5.68, 6.0], "O72": [1.29, 6.07, 6.66], "O73": [4.59, 11.41, 5.15], "O74": [4.83, 11.02, 2.43], "O75": [0.92, 5.17, 11.52], "O76": [8.89, 7.62, 2.11], "O77": [12.29, 9.37, 11.46], "O78": [0.57, 2.5, 2.91], "O79": [7.6, 6.19, 10.76], "O80": [6.26, 2.19, 9.37], "O81": [4.62, 9.24, 12.29], "O82": [1.54, 4.19, 9.13], "O83": [4.03, 1.69, 7.37], "O84": [4.74, 5.02, 3.33], "O85": [11.38, 7.35, 1.97], "O86": [6.39, 1.06, 3.55], "O87": [2.25, 7.05, 3.0], "O88": [1.86, 2.34, 11.74], "O89": [3.43, 2.86, 3.23], "O90": [4.37, 5.96, 0.87], "O91": [8.67, 0.84, 1.8], "O92": [1.03, 11.16, 4.41], "O93": [6.87, 7.86, 0.9], "O94": [7.15, 10.0, 2.79], "O95": [8.67, 8.35, 4.41], "O96": [5.46, 3.9, 0.05], "O97": [7.09, 6.17, 3.48], "O98": [10.44, 7.38, 11.3], "O99": [9.7, 11.16, 11.33], "O100": [4.34, -1.3, 7.75], "O101": [11.19, 9.64, 3.36], "O102": [1.41, 8.65, 5.49], "O103": [8.65, 9.69, 7.24], "O104": [8.22, 6.78, 6.69], "Cl105": [9.64, 3.17, 3.31]}}, "gap_in_hse06_ev": 4.34, "gap_in_r2scan_ev": 3.25, "levels": [{"charges": "+1/0", "above_valence_edge_in_hse06_ev": 3.91, "below_conduction_edge_in_hse06_ev": 0.43, "above_valence_edge_in_r2scan_ev": 2.91, "notes_on_hse06": ["Here the spin changes on the atoms beside the Cl, and hardly on the Cl itself."]}, {"charges": "0/−1", "above_valence_edge_in_hse06_ev": 3.25, "below_conduction_edge_in_hse06_ev": 1.09, "above_valence_edge_in_r2scan_ev": 2.61, "notes_on_hse06": ["Here the spin changes on the atoms beside the Cl, and hardly on the Cl itself."]}, {"charges": "+1/−1", "above_valence_edge_in_hse06_ev": 3.58, "below_conduction_edge_in_hse06_ev": 0.76, "above_valence_edge_in_r2scan_ev": 2.76}], "vertical_levels": [{"from_charge": "0", "to_charge": "+1", "above_valence_edge_in_hse06_ev": 2.1, "below_conduction_edge_in_hse06_ev": 2.23}, {"from_charge": "0", "to_charge": "−1", "above_valence_edge_in_hse06_ev": 4.12, "below_conduction_edge_in_hse06_ev": 0.22}, {"from_charge": "−1", "to_charge": "0", "above_valence_edge_in_hse06_ev": 2.37, "below_conduction_edge_in_hse06_ev": 1.96}], "u_by_charge_in_hse06_ev": {"0": -0.66}, "states_in_hse06": [{"charge": "+1", "unpaired_electrons": 0, "lowest_of_the_charges_tried_at_fermi_levels": "below 3.58 eV", "formation_energy_in_hse06_ev": -1.0, "formation_energy_in_r2scan_ev": -0.35, "correction_included_in_hse06_ev": 0.1, "bonds_of_the_added_Cl": "Nb at 2.41, Nb at 2.63 Å", "unpaired_electrons_tried_in_either_method": [0], "starts": {"HSE06": 1, "r²SCAN": 8}, "largest_force_ev_per_angstrom": 0.024, "relaxed_positions_of_atoms_that_moved_over_0.15_angstrom": {"Nb3": [1.76, 6.84, 4.88], "Nb8": [11.66, 4.79, 4.5], "Nb11": [9.0, 0.91, 11.37], "Nb16": [5.93, 11.02, 3.98], "Nb18": [8.01, 1.46, 3.12], "O32": [10.04, 5.57, 3.54], "O35": [8.82, 1.76, 9.65], "O38": [1.67, 5.01, 4.55], "O44": [11.06, 4.15, 5.92], "O48": [11.69, 11.83, 1.98], "O52": [-0.19, 6.61, 4.3], "O53": [7.24, 3.23, 2.82], "O54": [10.75, 11.04, 6.69], "O57": [8.63, 0.52, 4.56], "O58": [9.17, 1.5, 6.91], "O62": [10.73, 1.78, 11.7], "O66": [7.09, 0.42, 7.44], "O68": [3.61, 7.07, 5.3], "O71": [5.9, 5.63, 5.87], "O72": [1.4, 6.3, 6.77], "O73": [4.53, 11.22, 5.27], "O74": [4.7, 10.97, 2.54], "O78": [0.78, 2.99, 3.01], "O86": [6.18, 0.93, 3.55], "O87": [2.4, 7.1, 3.03], "O91": [8.42, 0.53, 1.69], "O99": [9.5, 11.05, 11.16], "O101": [11.24, 9.51, 3.55], "O102": [1.17, 8.67, 5.46], "Cl105": [10.03, 2.76, 2.92]}}, {"charge": "0", "unpaired_electrons": 1, "carriers": "on or beside the defect", "formation_energy_in_hse06_ev": 2.91, "formation_energy_in_r2scan_ev": 2.55, "bonds_of_the_added_Cl": "Nb at 2.49, Nb at 2.54, Nb at 2.84 Å", "atoms_with_most_spin": [{"atom": "Nb14", "spin": 0.36, "from_the_added_atom_angstrom": 2.5, "bonds": "O at 1.86, O at 1.89, O at 1.96, O at 2.08, O at 2.17, Cl at 2.54 Å"}, {"atom": "Nb18", "spin": 0.33, "from_the_added_atom_angstrom": 2.5, "bonds": "O at 1.76, O at 1.91, O at 1.97, O at 2.12, O at 2.46, Cl at 2.49 Å"}], "unpaired_electrons_tried_in_either_method": [1], "starts": {"HSE06": 1, "r²SCAN": 10}, "largest_force_ev_per_angstrom": 0.016, "relaxed_positions_of_atoms_that_moved_over_0.15_angstrom": {"Nb1": [0.68, 10.26, 6.34], "Nb3": [1.75, 6.86, 4.84], "Nb5": [4.76, 3.99, 1.78], "Nb6": [7.54, 4.79, 6.39], "Nb7": [2.3, 2.43, 2.07], "Nb8": [11.57, 4.85, 4.4], "Nb16": [5.98, 11.1, 4.02], "Nb17": [5.42, 1.81, 11.09], "Nb18": [7.76, 1.95, 3.32], "Nb19": [3.48, 7.38, 1.47], "Nb24": [0.65, 10.59, 2.91], "Nb30": [3.49, 10.81, 1.15], "O31": [5.16, 7.71, 2.75], "O32": [9.88, 5.71, 3.59], "O38": [1.6, 5.06, 4.48], "O41": [8.47, 4.02, 7.83], "O43": [7.05, 1.2, 11.57], "O44": [10.98, 4.19, 5.82], "O46": [4.35, 2.1, 1.08], "O49": [2.13, 9.75, 2.33], "O50": [8.0, 3.88, 4.82], "O51": [4.83, 11.95, 11.44], "O52": [-0.22, 6.65, 4.26], "O53": [6.58, 3.51, 2.5], "O54": [10.7, 11.01, 6.69], "O55": [2.09, 0.54, 1.92], "O56": [8.48, 5.11, 1.12], "O57": [8.45, 0.75, 4.64], "O58": [9.23, 1.47, 7.0], "O66": [7.13, 0.41, 7.45], "O67": [2.83, 4.01, 1.01], "O68": [3.59, 7.13, 5.32], "O71": [5.83, 5.54, 5.86], "O72": [1.43, 6.27, 6.74], "O73": [4.49, 11.19, 5.22], "O74": [4.71, 10.96, 2.53], "O78": [0.83, 3.12, 2.92], "O81": [4.43, 9.24, 12.45], "O84": [4.56, 5.2, 3.29], "O86": [6.04, 1.07, 3.68], "O87": [2.43, 7.18, 3.02], "O89": [3.65, 2.91, 3.17], "O90": [4.58, 5.89, 0.84], "O91": [8.19, 1.15, 1.81], "O92": [0.92, 11.28, 4.57], "O96": [5.51, 3.85, -0.12], "O99": [9.73, 11.19, 11.55], "O101": [11.1, 9.59, 3.59], "O102": [1.13, 8.69, 5.49], "O103": [8.73, 9.6, 7.05], "O104": [8.15, 6.59, 6.49], "Cl105": [10.02, 2.95, 2.96]}}, {"charge": "−1", "unpaired_electrons": 0, "carriers": "on or beside the defect", "lowest_of_the_charges_tried_at_fermi_levels": "above 3.58 eV", "formation_energy_in_hse06_ev": 6.16, "formation_energy_in_r2scan_ev": 5.17, "correction_included_in_hse06_ev": -0.07, "bonds_of_the_added_Cl": "Nb at 2.47, Nb at 2.52, Nb at 2.77 Å", "shortest_new_or_shortened_unbridged_contacts_between_the_films_cations": ["Nb14–Nb18 at 2.72 Å"], "other_minima": [{"uncorrected_energy_over_this_in_hse06_ev": 0.63, "unpaired_electrons": 2, "carriers": "some trapped elsewhere in the film"}], "unpaired_electrons_tried_in_either_method": [0, 2], "starts": {"HSE06": 2, "r²SCAN": 17}, "largest_force_ev_per_angstrom": 0.016, "relaxed_positions_of_atoms_that_moved_over_0.15_angstrom": {"Nb1": [0.7, 10.28, 6.33], "Nb3": [1.77, 6.87, 4.84], "Nb5": [4.76, 4.01, 1.77], "Nb6": [7.53, 4.8, 6.42], "Nb7": [2.3, 2.46, 2.07], "Nb8": [11.56, 4.87, 4.43], "Nb14": [8.28, 4.7, 2.96], "Nb17": [5.41, 1.8, 11.09], "Nb18": [7.78, 2.05, 3.33], "Nb19": [3.5, 7.38, 1.48], "Nb24": [0.6, 10.59, 2.91], "Nb30": [3.48, 10.83, 1.18], "O31": [5.15, 7.72, 2.74], "O32": [9.9, 5.72, 3.62], "O36": [7.15, 10.51, 5.47], "O38": [1.62, 5.08, 4.48], "O41": [8.47, 4.02, 7.84], "O43": [7.03, 1.19, 11.59], "O44": [11.01, 4.23, 5.88], "O46": [4.32, 2.12, 1.06], "O49": [2.1, 9.79, 2.33], "O50": [8.0, 3.89, 4.88], "O51": [4.81, 11.95, 11.45], "O52": [-0.21, 6.67, 4.29], "O53": [6.5, 3.54, 2.52], "O54": [10.72, 11.01, 6.7], "O55": [2.08, 0.56, 1.9], "O56": [8.52, 5.04, 1.11], "O57": [8.5, 0.72, 4.66], "O58": [9.26, 1.46, 7.07], "O66": [7.11, 0.47, 7.4], "O67": [2.8, 4.03, 1.0], "O68": [3.6, 7.13, 5.3], "O71": [5.81, 5.51, 5.87], "O72": [1.43, 6.29, 6.75], "O73": [4.5, 11.21, 5.2], "O74": [4.72, 10.97, 2.53], "O78": [0.85, 3.15, 2.94], "O81": [4.4, 9.24, 12.47], "O84": [4.49, 5.24, 3.26], "O86": [6.07, 1.06, 3.69], "O87": [2.42, 7.22, 3.01], "O89": [3.65, 2.92, 3.17], "O90": [4.59, 5.9, 0.82], "O91": [8.21, 1.29, 1.78], "O92": [0.9, 11.3, 4.56], "O96": [5.51, 3.86, -0.13], "O99": [9.74, 11.24, 11.6], "O101": [11.08, 9.57, 3.61], "O102": [1.16, 8.71, 5.48], "O103": [8.75, 9.61, 7.03], "O104": [8.14, 6.6, 6.5], "Cl105": [10.08, 2.94, 3.11]}}], "notes_on_the_results": {"warnings": ["A later check found that this learned potential's quench tends to leave Nb₂O₅ too open. We haven't tested how that affects the defects."]}}